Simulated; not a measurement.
{"step": "CHCH2OH* + O* → CCH2OH* + OH*", "face": "Ru(0001)", "about": "Part of a network of reactions for the thermal atomic layer deposition of Ru on itself. The slab was cut from the crystal at rev-vdW-DF2's lattice (a = 2.711, c = 4.276 Å), and is 6.4 Å thick, with its lowest 50% of atoms held. In rev-vdW-DF2's tests of this slab with Cl, CO and an adatom, a finer k-mesh than the energies' moved an energy of adsorption by up to 0.01 eV (0.5%), a wider cell (where the site was the same) by 0.01 eV (0.6%), and more held layers by 0.07 eV (3.3%), where the percentages are of those energies' mean size.", "method": "Plane-wave PAW DFT in our DFT code. rev-vdW-DF2 made the structures and vibrations, from starts that learned potentials proposed, and r²SCAN+rVV10, optB88-vdW and RPBE are single points on those structures. optB88-vdW is close kin to rev-vdW-DF2, so their agreement shows little, and RPBE has no dispersion, so it binds large fragments too weakly. A star marks what is adsorbed. Each fragment is alone in its cell on a clean face, where a film that grows is crowded and rough. Energies are electronic, with no zero-point energy unless they say so. The slab is Ru64, with its lowest 32 atoms held, in a cell of 1.02 nm² by 22.5 Å, with a dipole correction. Its k-mesh is 2×2 shifted for structures and 3×3 shifted for energies, which are extrapolated from a Gaussian smearing of 0.2 eV. Each energy had a search for lower electronic states. rev-vdW-DF2's also tested for a magnet, and the other methods have spin only where it found one. Wavenumbers are with the slab held still, so by the reduced mass the stretch of a bond to one of its atoms is too low, by up to about half where that atom is much the lighter. Reactants and products are each at their lowest found, and apart, from runs that aren't among those timed here. Atoms count as bonded within 1.22 times the sum of their covalent radii plus 0.1 Å, and hollows of different stacking aren't told apart.", "search": "The learned potential PET-MAD began 18 scans and 40 guesses with the bonds half made, and refined the lowest, which it also tried at 24 other places. Another learned potential climbed from 32 copies of the lowest tops. DFT tried 2 of the lowest paths, and a lower one may exist. Moves between sites and conformers are taken to be faster than the step. One calculator jumped between all these structures, which is the likely cause of any warning on its trajectory's energy.", "known_errors": ["Against 15 barriers of small molecules on Ru, Rh, Ir and NiAl, derived from measurements (three are those of functionals that match molecular beams, one of them RPBE), the mean absolute error was 0.41 eV (46% of the mean size) in rev-vdW-DF2, 0.50 (55%) in r²SCAN+rVV10, 0.35 (39%) in optB88-vdW and 0.16 (18%) in RPBE. On average rev-vdW-DF2 put the 7 from the gas 0.56 eV (77%) too low, the 5 splittings on the surface 0.29 eV (31%) too low and the 3 recombinations 0.28 eV (22%) too high. In rev-vdW-DF2, 29 differences between them of over 0.2 eV (0.87 on average) were 58% off, and 86% had the right sign. So rev-vdW-DF2 missed our pass mark (0.2 eV and 25%, with differences under 50% off and 85% right in sign). RPBE met it. Trends between faces are barely tested. No measured case had a halogen, a precursor or a large ligand, or was on Mo or a silicide.", "A random 162 steps were searched again on PET-MAD alone, about three times as hard and from another seed. In rev-vdW-DF2 its top was over 0.1 eV lower (about 14% of a typical barrier) in 24, and that much higher in 11. Only 10 of the lower ones were converged saddles that lead to the products, and those were at most 0.5 eV lower.", "As a test of the program alone, VASP made r²SCAN+rVV10 single points on the same structures for 1099 steps of smaller fragments without spin. Its barriers differed from our DFT code's by a mean 0.004 eV (0.6% of their mean size), and by at most 0.03."], "outcome": "The top is a saddle that was converged on DFT's forces, with a negative curvature along its mode. DFT relaxations from its two sides gave the structures before and after it. Those could stop at 0.05 eV/Å, so either may be a shelf and no true minimum.", "top_above_the_reactants_eV": {"rev-vdW-DF2": 1.49, "r²SCAN+rVV10": 1.59, "optB88-vdW": 1.54, "RPBE": 1.44, "range": "0.15 eV, 10% of their mean size (0.10 eV without RPBE)"}, "reaction_energy_eV": {"rev-vdW-DF2": 0.25, "r²SCAN+rVV10": 0.26, "optB88-vdW": 0.25, "RPBE": 0.19, "range": "0.07 eV, 29% of their mean size (0.01 eV without RPBE)", "signs": "agree"}, "rates": {"about": "By transition-state theory, at kT/h over the highest in free energy of the top and the two sides, with no tunnelling, diffusion or count of equivalent paths. Where two fragments meet, a constant is per site, and is to be multiplied by both coverages. The adsorbate's atoms vibrate harmonically on a rigid slab, with imaginary modes and those under 50 cm⁻¹ raised to that, which understates the entropy of what is loosely bound.", "°C": [200, 300, 400], "forward": {"rev-vdW-DF2_zero_point_change_to_the_top_eV": -0.13, "rev-vdW-DF2_prefactor_over_the_top_at_300_°C_per_s": "1.6e+13", "log10_rate_constant_per_s": {"rev-vdW-DF2": [-1.3, 1.3, 3.1], "r²SCAN+rVV10": [-2.4, 0.4, 2.4], "optB88-vdW": [-1.9, 0.8, 2.8], "RPBE": [-0.9, 1.7, 3.5], "range": [1.5, 1.3, 1.1], "range_without_RPBE": [1.1, 0.9, 0.7]}}, "backward": {"rev-vdW-DF2_zero_point_change_to_the_top_eV": -0.15, "rev-vdW-DF2_prefactor_over_the_top_at_300_°C_per_s": "4.6e+12", "log10_rate_constant_per_s": {"rev-vdW-DF2": [1.0, 3.1, 4.5], "r²SCAN+rVV10": [0.0, 2.2, 3.8], "optB88-vdW": [0.5, 2.7, 4.2], "RPBE": [0.9, 3.0, 4.4], "range": [1.0, 0.9, 0.7], "range_without_RPBE": [1.0, 0.9, 0.7]}}}, "in_rev-vdW-DF2": {"apart": {"CHCH2OH*": "C to 3 Ru; H to 1 Ru; O to 1 Ru", "O*": "O to 3 Ru", "CCH2OH*": "C to 3 Ru; O to 1 Ru", "OH*": "O to 3 Ru"}, "along_the_path": {"before": {"eV_against_the_top_on_the_structures_mesh": -0.75, "parting_C1–H2_Å": 1.13, "forming_H2–O8_Å": 2.17, "bonded": "C to 3 Ru; O to 1 Ru; O to 3 Ru"}, "top": {"eV_against_the_top_on_the_structures_mesh": 0.0, "parting_C1–H2_Å": 1.44, "forming_H2–O8_Å": 1.29, "bonded": "C to 3 Ru; H to 1 Ru; O to 1 Ru; O to 3 Ru"}, "after": {"eV_against_the_top_on_the_structures_mesh": -1.13, "parting_C1–H2_Å": 4.38, "forming_H2–O8_Å": 0.97, "bonded": "C to 3 Ru; O to 3 Ru"}}, "at_the_top": {"bonds_to_the_slab_Å": {"C1–Ru(s)": [2.03, 2.1, 2.12], "H2–Ru(s)": [1.91], "O6–Ru(s)": [2.37], "O8–Ru(s)": [2.04, 2.15, 2.17]}, "own_bonds_Å": {"C1–C3": 1.5, "C3–H4": 1.1, "C3–H5": 1.1, "C3–O6": 1.47, "O6–H7": 0.98}, "bader_charge_e": -1.12, "bader_charges_e": {"C1": -0.63, "H2": 0.38, "C3": 0.43, "H4": 0.04, "H5": 0.06, "O6": -1.01, "H7": 0.55, "O8": -0.92}, "work_function_eV": {"clean": 5.3, "with_it": 4.71}, "d_band_centre_of_the_bonded_atoms_when_clean_eV": -1.46, "largest_move_of_a_slab_atom_Å": 0.13, "wavenumbers_cm-1": "1515i 79 134 152 220 278 291 394 449 455 480 559 720 853 910 1043 1106 1268 1288 1374 1411 2939 2997 3506", "structure_Å": "C1 0.00 0.00 1.37; H2 -1.41 0.07 1.67; C3 0.62 -0.32 2.71; H4 -0.06 -0.84 3.40; H5 1.01 0.59 3.20; O6 1.79 -1.17 2.44; H7 1.51 -2.11 2.50; O8 -2.68 0.06 1.44; Ru(s) -1.34 -0.94 0.05; Ru(s) 1.45 -0.91 0.11; Ru(s) 0.05 1.57 0.08; Ru(s) -2.70 1.55 0.04; Ru(s) -4.03 -0.88 0.05"}}, "run_times": ["a search for a fragment's poses with the learned potential PET-MAD (71 atoms): 426 s on 16 vCPUs (AMD EPYC).", "a search for a step's saddles with the learned potential PET-MAD (72 atoms): 1,549 s on 16 vCPUs (AMD EPYC).", "rev-vdW-DF2 search for a saddle and its ends in our DFT code, with the learned potential PET-MAD choosing the steps, 2 runs (72 atoms): 622 to 1,327 s each on 16 vCPUs (AMD EPYC, Intel Xeon).", "rev-vdW-DF2 relaxation of a slab in our DFT code (64 atoms): 29 s on 16 vCPUs (AMD EPYC).", "rev-vdW-DF2 single point on a slab in our DFT code, with a search for lower electronic states, 3 runs (64 to 72 atoms): 16 to 435 s each on 16 vCPUs (AMD EPYC).", "r²SCAN+rVV10 single point on a slab in our DFT code, with a search for lower electronic states, 2 runs (64 to 72 atoms): 130 to 211 s each on 16 vCPUs (AMD EPYC).", "optB88-vdW single point on a slab in our DFT code, with a search for lower electronic states, 2 runs (64 to 72 atoms): 32 to 68 s each on 16 vCPUs (AMD EPYC).", "RPBE single point on a slab in our DFT code, with a search for lower electronic states, 2 runs (64 to 72 atoms): 24 to 36 s each on 16 vCPUs (AMD EPYC).", "searches for saddles and their ends with a learned potential, and not DFT (72 atoms): 11 s on one shared H100.", "rev-vdW-DF2 force constants of an adsorbate by finite differences in our DFT code, 2 runs (72 atoms): 424 to 428 s each on 16 vCPUs (AMD EPYC)."]}